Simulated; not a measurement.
{"formula": "ZnMoTeO6", "space_group": "P2_12_12", "property": "point defect", "of": {"defect": "Al on Zn's site"}, "method": {"name": "r²SCAN+rVV10 supercell at one k-point, searched from several starting structures in PBEsol, relaxed in VASP, given its energies by single points in our DFT code, corrected for its size, and set against HSE06's band edges", "program": "VASP 6.6.1 for the supercells' structures, with our DFT code for their energies, our DFT code for the band edges and the permittivity, and pydefect 0.10.1 for the correction", "known_error": "Twenty donors' levels were 0.15 eV from measured ones on average, but the seven deeper than 0.1 eV were 0.4 off and the worst 1.4; formation energies were 0.5 eV off for Schottky and Frenkel pairs, nearly all in halides, and a like calculation of neutral oxygen vacancies was 0.8 eV off. All those tests but the oxygen vacancies' had VASP's energies for the supercells, and not our DFT code's. The cells weren't relaxed again in our DFT code, which would usually change the energies only slightly. A capture's relaxation and emission peak are more sensitive to that."}, "notes": ["Charges from +1 to −1 were calculated, in a supercell of 72 atoms whose images lie 10.3 Å apart. There, at one mean-value k-point, away from Γ, VASP relaxed ten defect structures with PBEsol, and then, with r²SCAN+rVV10, the best at each charge that the defect held. A relaxation stops, often at its first step in the second functional, once it is predicted to gain under 4 meV more in the first or 8 meV in the second, and that gain is counted. One that runs out of steps may have up to 50 meV left. The size correction (after Kumagai and Oba) uses a static permittivity of 7 to 23 by axis.", "Only the nearest neighbours are listed, so longer bonds may be left out. In such a compound of Mo, HSE06's gap may be too wide as well as too narrow, and the levels' depths err with it. The edges' error also passes into the formation energies of charged states, and of those with a shallow or localised carrier.", "The remaining notes are on the crystal's structure and ground state.", "In a wide-gap oxide of Ti, V, Nb, Ta, Mo or W, the gap in r²SCAN+rVV10 is typically 0 to 15% below the measured edge of absorption, by our tests."], "caution": "Some of these results are doubtful; see the notes after them.", "values": {"host_band_gap_eV": 4.13, "stable_charges": [1, 0], "further_charges_may_be_stable": true, "transition_levels": [{"charges": "+1/0", "above_valence_band_eV": 3.21, "below_conduction_band_eV": 0.92, "kind": "electron localised at the defect"}], "formation_energy_with_fermi_level_at_valence_band_top_eV": {"+1": -1.89, "0": 1.32}, "formation_energy_with_fermi_level_in_mid_gap_eV": 0.18, "growth_for_these_energies": {"favours_the_defect": "most", "chemical_potentials_from_elements_at_0_K_eV": {"Al": -6.05, "Zn": -2.07}, "in_equilibrium_with": ["the phases into which the crystal would decompose, in its place", "elemental Te", "solid TeO₂ from the Materials Project", "solid ZnMoO₄ from the Materials Project", "solid MoTe₂O₇ from the Materials Project", "solid Al₂MoO₄(TeO₃)₂ (structure by analogy)"]}, "unpaired_electrons": {"+1": 0, "0": 1}, "capture_of_a_carrier": {"charge_before": 0, "captures": "hole", "zero_phonon_line_eV": 3.21, "relaxation_energy_eV": 0.99, "mean_phonon_energy_meV": 70, "huang_rhys_factor": 14.2, "classical_barrier_to_nonradiative_capture_eV": 1.24, "emission_peak_if_radiative_eV": 2.22, "emission_width_at_300_K_eV": 0.66}}, "structure": {"cell": {"a": 5.019, "b": 5.241, "c": 8.812}, "sites": [["Zn", "2a", 0, 0, 0.0237], ["Mo", "2b", 0, 0.5, 0.6892], ["Te", "2b", 0, 0.5, 0.2478], ["O", "4c", 0.1523, 0.2845, 0.5721], ["O", "4c", 0.2238, 0.6745, 0.1072], ["O", "4c", 0.2367, 0.1772, 0.2068]], "relaxed_in": "r²SCAN+rVV10", "starting_structure": "a measured one from the Crystallography Open Database"}, "ground_state": {"method": "r²SCAN+rVV10", "program": "our DFT code", "energy_above_hull_meV_per_atom": 13, "magnetic_order": "none"}, "notes_on_the_results": {"notes": ["Aligned by the mean electrostatic potential, HSE06's valence-band top lies 0.55 eV below r²SCAN+rVV10's, and its conduction-band bottom 0.33 eV above r²SCAN+rVV10's, whose gap is 3.25 eV with the supercell's settings. These values leave out spin–orbit coupling, which narrows the ground state's gap by 0.03 eV. Unless it is said below, a deep level stays put while those edges move, so its depth changes by that edge's shift.", "The formation energies and levels are from single points in our DFT code with r²SCAN+rVV10, at the same k-point, on the structures that VASP relaxed: the perfect cell's and the defect's at charges of +1 and 0, and also as the trapped electron distorts it. The elements' energies are our DFT code's too, as the chemical potentials are. The structures, the spins, the orbitals that decide which states count and the relaxation that follows a capture are VASP's. So are r²SCAN's own gap and band edges above, and the energy by which the perfect crystal traps a carrier, which therefore compares only roughly with the energies here.", "At the level (+1/0) the electron is localised on a single Mo (one with 4 O neighbours). Its energy is taken from the orbital that it fills, in the distorted cell with that orbital empty, since r²SCAN would spread it out, and moves with the conduction-band bottom from r²SCAN to HSE06. It isn't known whether the defect can turn negative, since no starting structure put a second electron into the first one's distortion.", "At a charge of +1, it has 6 O at 1.90 to 2.00 Å, where Zn had 6 O at 2.02 to 2.21 Å. At a charge of 0 the defect has the localised electron. 67% of its orbital is on one Mo, with 13% in all on two O nearby. The Mo's 4 bonds to O, of 1.70 to 1.88 Å, lengthen by between 0.03 and 0.09 Å.", "These energies put the crystal 13 meV per atom above its competing phases of other formulas, which is within the functional's error, so it is taken as level with them, which narrows the chemical potentials' range or fixes them.", "At a charge of 0 the defect can capture a hole from the valence-band top, which frees 3.21 eV. The atoms then move, by 2.4 amu^½ Å in mass-weighted distance, and give 0.99 eV to phonons, so the emission peaks at 2.22 eV. Of that relaxation, 0.27 eV is the correction for the cell's size, mostly for the ions' polarisation beyond it. The motion and its forces are only those within the cell. By the forces that set off that motion, the phonons' mean energy is 70 meV, and so the Huang–Rhys factor is 14. That makes the band 0.62 eV wide at half its height in the cold, and 0.66 eV at 300 K. The two states' parabolas cross 1.2 eV up, which is the classical barrier to capture without light. Any error in HSE06's gap passes into these energies. Stiff modes rule the phonons' mean energy, so the Huang–Rhys factor is a lower bound. The hole is taken from its band's edge, though by this method it first traps itself in this crystal, by 0.52 eV, which would lower the zero-phonon line by as much. In our tests in GaN, this method's emission peaks were 0.15 to 0.9 eV too low.", "At a charge of −1 the extra electrons spread widely from each of the search's usual starting structures that settled in PBEsol, whose conduction band lies too low. So four distorted starting structures were relaxed again at a k-point where that band lies 0.15 eV higher. None gave a settled structure with those electrons localised in the gap. A DX centre isn't ruled out.", "By this method an electron also traps itself in the perfect crystal, by 0.55 eV, so no more than the rest of its depth binds it to the defect.", "O₂ is taken as no richer than at 1000 K and 1 bar, and all else is at 0 K. With the Fermi level less than 1.89 eV above the valence-band top its energy is below zero, so it would form until it had pushed the Fermi level back."]}, "run_times": {"this_property": ["Our DFT code, r²SCAN single point, 2 runs (18 atoms): 11 s (48 k-points) and 30 s (150 k-points) on 4 vCPUs (Intel Xeon 6975P-C).", "Our DFT code, r²SCAN single point with band energies (18 atoms, 48 k-points, bands at 71 k-points): 10 s on 16 vCPUs (AMD EPYC).", "Our DFT code, r²SCAN single point with band energies, 3 runs (18 atoms): from 12 s (48 k-points, bands at 17 k-points) to 40 s (48 k-points, bands at 46 k-points) on 4 vCPUs (Intel Xeon), summing to 71 s.", "Our DFT code, HSE06 single point with band energies (18 atoms, 24 k-points, bands at 7 k-points): 1.7 min on 16 vCPUs (AMD EPYC).", "Our DFT code, r²SCAN DFPT Γ-point phonons, permittivity and Born charges with their ground state (18 atoms, 48 k-points, further k-points of its own for the field's response): 4.5 min on 4 vCPUs (Intel Xeon Platinum 8488C).", "pydefect, finite-size charge corrections, 17 runs: 2 to 4 s each on 4 vCPUs, summing to 37 s.", "Our DFT code, r²SCAN+rVV10 single point, 4 runs (72 atoms, 1 k-point): from 52 s (charged cell) to 5.3 min on 4 vCPUs (Intel Xeon), summing to 9.0 min.", "Our DFT code, r²SCAN+rVV10 single point with band energies, 2 runs (18 atoms, 72 k-points): 29 s (bands at 14 k-points) and 4.1 min (bands at 4 k-points) on 4 vCPUs (Intel Xeon).", "Its runs, timed or not, include those on the perfect crystal, and any on an element, but not those behind its hull of competing phases."]}}